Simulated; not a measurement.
{"formula": "Y5ZrBi6", "space_group": "C2/m", "property": "electric field gradients and quadrupole couplings", "method": {"name": "r²SCAN+rVV10", "program": "dft", "known_error": "In our tests on 74 crystals, 83 quadrupole couplings of various elements lay typically 10% from the measured ones, and within 25% four times in five, though small ones can be far off."}, "notes": ["The gradients are for atoms at rest. Vzz is the tensor's principal value of largest size. A coupling is the size of eQVzz/h, for the isotope's tabulated quadrupole moment Q (Stone, IAEA, INDC(NDS)-0833, 2021, and for Bi arXiv:2503.19488). A site's number counts its element's sites in the structure's order. The gradients are calculated with harder PAW data than usual, which can change the gradients at elements other than Bi by about a tenth.", "Spin–orbit coupling is left out, which can move the gradients at and beside Bi. In our tests it moved some heavy elements' by next to nothing, and Bi's in Bi₂Se₃ by over half."], "caution": "Some of these results are doubtful; see the notes after them.", "values": {"sites": {"Y1": {"Vzz_1e21_V_per_m2": 1.94, "asymmetry": 0.65}, "Y2": {"Vzz_1e21_V_per_m2": -1.07, "asymmetry": 0.01}, "Y3": {"Vzz_1e21_V_per_m2": -0.52, "asymmetry": 0.11}, "Zr": {"Vzz_1e21_V_per_m2": 0.28, "asymmetry": 0.17, "isotope": "91Zr", "quadrupole_coupling_size_MHz": 1.21, "highest_NQR_line_MHz": 0.36}, "Bi1": {"Vzz_1e21_V_per_m2": 7.9, "asymmetry": 0.19, "Vzz_axis": "along its bonds to Y and Zr", "isotope": "209Bi", "quadrupole_coupling_size_MHz": 80.6, "highest_NQR_line_MHz": 13.4}, "Bi2": {"Vzz_1e21_V_per_m2": 6.87, "asymmetry": 0.18, "Vzz_axis": "along its bonds to Y and Zr", "isotope": "209Bi", "quadrupole_coupling_size_MHz": 70.1, "highest_NQR_line_MHz": 11.6}}}, "structure": {"cell": {"a": 7.621, "b": 13.21, "c": 7.627, "beta": 109.47}, "sites": [["Y", "2a", 0, 0, 0], ["Y", "4g", 0, 0.3296, 0], ["Y", "4h", 0, 0.1654, 0.5], ["Zr", "2d", 0, 0.5, 0.5], ["Bi", "4i", 0.2582, 0, 0.7478], ["Bi", "8j", 0.2436, 0.3372, 0.7439]], "relaxed_in": "r²SCAN+rVV10", "starting_structure": "a calculated one from the Alexandria database"}, "ground_state": {"method": "r²SCAN+rVV10", "program": "dft", "energy_above_hull_meV_per_atom": 35, "magnetic_order": "none"}, "notes_on_the_results": {"notes": ["By Löwdin's projections, Bi1's p orbital along the axis of Vzz holds 1.30 electrons, and the two across it 1.32 each on average; Bi2's p orbital along the axis of Vzz holds 1.30 electrons, and the two across it 1.32 each on average. These counts move charge from anions to cations, so they compare only between sites with like neighbours, and to about 0.03 electron. In our tests an imbalance of under 0.2 electron followed the gradient poorly.", "At Y1, Y2, Y3 and Zr, a coarser mesh of k-points may change the gradient by up to a quarter, or by 0.04 × 10²¹ V/m² where it is small."]}, "run_times": {"this_property": ["r²SCAN+rVV10 single point with electric field gradients, 2 runs (12 atoms, 800 eV cutoff): 59 s (294 k-points) and 98 s (576 k-points) on 16 vCPUs (Intel Xeon).", "r²SCAN+rVV10 single point (12 atoms, 294 k-points): 13 s on 16 vCPUs (AMD EPYC).", "Together these used 45 vCPU-minutes."]}}